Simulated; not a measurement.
{"formula": "CeY3S6", "space_group": "P2_1/m", "property": "surface energy and band edges", "of": {"face": "(3 0 -1)", "termination": "S, with 2 S at 0.18 Å beneath it as cut"}, "method": {"name": "r²SCAN on a slab", "program": "dft", "known_error": "Magnets with a gap are untested, and on ten faces of other crystals ionisation energies were on average 0.8 eV too low in r²SCAN and 0.4 eV off in HSE06, and up to 1.7 and 1.1 too low."}, "notes": ["The slab was started in the crystal's magnetic order, and no other was tried at the face.", "Its f electrons can settle in other orbitals than the crystal's, which isn't checked directly. In our tests that moved a metal's surface energy by about 0.1 J/m², and made an oxide's far too high.", "The band edges are the crystal's own, and leave out the face's states in the gap.", "The moments are sizes, for each element's outermost atoms, however deep those lie. Each is within a sphere whose radius is about 0.4 of its atom's shortest bond, so a change in that bond at the face changes the value by that alone.", "The cut breaks 7.7 Y–S (2.71 to 2.94 Å) and 4.6 Ce–S (2.98 to 3.06 Å) bonds per nm², for the two new faces together.", "The slab's atoms weren't shaken in DFT, so any distortion that orders the orbitals at the face may have been missed. In our tests with a U on six faces whose ions have a choice of orbitals, shaking lowered two surface energies, by 12 and 23%.", "The slab is bare and stoichiometric. A learned potential (PET-OMat) chose its cut and starting positions, from which r²SCAN relaxed it, with its middle held. A reconstruction may have been missed.", "The remaining notes are on the crystal's structure and ground state.", "r²SCAN leaves the 4f electron of trivalent Ce at the Fermi level, which can make an insulator a metal. A partly filled 4f shell has several states in r²SCAN, and a calculation can end in one that is up to 0.1 eV per atom above the lowest.", "Beside the open 4f shell of trivalent Ce, Eu or Yb, the gap in r²SCAN usually opens at the 4f levels, and was 4 to 8 times too narrow in our tests on five oxides.", "r²SCAN can choose the wrong magnetic order, or give one to a crystal that really has none."], "caution": "Some of these results are doubtful; see the notes after them.", "structure": {"cell": {"a": 11.098, "b": 4.008, "c": 11.361, "beta": 108.73}, "sites": [["Ce", "2e", 0.0487, 0.25, 0.1936], ["Y", "2e", 0.1611, 0.25, 0.5865], ["Y", "2e", 0.4408, 0.25, 0.3328], ["Y", "2e", 0.6797, 0.25, 0.0017], ["S", "2e", 0.1177, 0.25, 0.9627], ["S", "2e", 0.395, 0.25, 0.5589], ["S", "2e", 0.4775, 0.25, 0.1114], ["S", "2e", 0.7347, 0.25, 0.7721], ["S", "2e", 0.8046, 0.25, 0.2511], ["S", "2e", 0.9178, 0.25, 0.5935]], "relaxed_in": "r²SCAN", "starting_structure": "a calculated one from the Materials Project", "slab": {"atoms": 200, "thickness_A": 18.5, "surface_cell": {"a": 8.02, "b": 32.28, "gamma": 90.0}}}, "values": {"surface_energy_J_per_m2": 0.65, "ionisation_energy_eV": 5.46, "electron_affinity_eV": 4.9, "gap_at_face_eV": 0.18, "filled_surface_states_above_valence_top_eV": 0.21, "empty_surface_states_below_conduction_bottom_eV": 0.17, "tensile_surface_stress_averaged_over_directions_N_per_m": 1.1, "outer_atoms_move_out_from_slab_middle_A": {"S": -0.14}, "moment_within_spheres_of_topmost_atoms_μB": {"Ce": 0.98}, "their_moment_within_spheres_in_the_crystal_μB": {"Ce": 0.99}}, "ground_state": {"method": "r²SCAN", "program": "dft", "energy_above_hull_meV_per_atom": 0, "magnetic_order": "antiferromagnetic", "kind_of_order_is_decided_in_this_method": false}, "notes_on_the_results": {"notes": ["A calculation of the band edges in HSE06 failed.", "The surface stress isn't converged with thickness: a thinner slab gives 1.3 N/m.", "The remaining notes are on the crystal's structure and ground state.", "The magnetic order is undecided, since the lowest states are too close to rank with confidence.", "The gap depends on the order: in r²SCAN and on the same k-points, another state, with a net moment of 1.0 μB per formula unit, has a gap that is 0.09 eV narrower."]}, "run_times": {"this_property": ["The learned potential PET-OMat, first guess at the structure, which DFT may not use (40 atoms): 7 s on 4 vCPUs (AMD EPYC).", "The learned potential PET-OMat, screening and relaxations of candidate slabs, 4 runs: from 2.4 min (at most 96 atoms, 1 face) to 8.3 min (at most 200 atoms, 6 faces) on 16 vCPUs, summing to 16 min.", "r²SCAN relaxation in a fixed cell, 5 runs (spin-polarised, cell with vacuum): from 52 s (40 atoms, 6 k-points, 4 steps) to 5.9 min (80 atoms, 6 k-points, 6 steps) on 16 vCPUs (AMD EPYC), summing to 17 min.", "r²SCAN relaxation in a fixed cell, 2 runs (200 atoms, spin-polarised, cell with vacuum): 11 min (3 k-points, 7 steps) and 28 min (10 k-points, 4 steps) on 32 vCPUs.", "r²SCAN single point, 14 runs (spin-polarised): from 40 s (40 atoms, 4 k-points, cell with vacuum) to 8.4 min (80 atoms, 12 k-points, cell with vacuum) on 16 vCPUs (AMD EPYC), summing to 49 min.", "r²SCAN single point, 2 runs (spin-polarised, cell with vacuum): 10 min (80 atoms, 35 k-points) and 28 min (200 atoms, 14 k-points) on 32 vCPUs.", "r²SCAN single point with band energies (200 atoms, 14 k-points, bands at 11 k-points, spin-polarised, cell with vacuum): 41 min on 32 vCPUs (Intel Xeon).", "r²SCAN single point with band energies, 4 runs (spin-polarised): from 33 s (40 atoms, 12 k-points, bands at 1 k-point) to 6.2 min (80 atoms, 12 k-points, bands at 17 k-points, cell with vacuum) on 16 vCPUs (AMD EPYC), summing to 13 min.", "HSE06 single point with band energies (40 atoms, 9 k-points, bands at 1 k-point, spin-polarised): 41 min on 32 vCPUs (AMD EPYC).", "HSE06 single point, with its SCF unconverged, 2 runs (120 atoms, 3 k-points, spin-polarised, cell with vacuum): 63 to 84 min each on 32 vCPUs.", "HSE06 single point, with its SCF unconverged, 4 runs (40 atoms, 4 k-points, spin-polarised, cell with vacuum): 6.8 to 17 min each on 16 vCPUs (AMD EPYC), summing to 43 min.", "Together these used 200 vCPU-hours.", "These runs were for 4 cuts of its faces together."]}}